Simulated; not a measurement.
{"formula": "Cu3NbTe4", "space_group": "P-43m", "property": "point defect", "of": {"defect": "Sb on Te's site"}, "method": {"name": "HSE06 supercell at one k-point, with the atoms held where r²SCAN+rVV10 left them after a search in PBEsol, and corrected for its size", "program": "VASP 6.6.1, with our DFT code for the band gap and the permittivities, and pydefect 0.10.1 for the correction", "known_error": "Only two deep acceptors' levels were checked, which were 0.06 and 0.13 eV deeper than measured."}, "notes": ["Charges from +1 to −1 were calculated, in a supercell of 48 atoms whose images lie 10.2 Å apart. There, at one mean-value k-point, away from Γ, VASP relaxed nine defect structures with PBEsol, and then, with r²SCAN+rVV10, the best at each charge that the defect held. A relaxation stops, often at its first step in the second functional, once it is predicted to gain under 4 meV more in the first or 8 meV in the second, and that gain is counted. One that runs out of steps may have up to 50 meV left. The size correction (after Kumagai and Oba) uses a static permittivity of 9.8.", "Only the nearest neighbours are listed, so longer bonds may be left out.", "The remaining notes are on the crystal's structure and ground state.", "r²SCAN+rVV10 puts Cu's and Ag's filled d levels too high, so such a compound's gap is typically 0.6 to 1.1 eV too narrow, and can close."], "caution": "Some of these results are doubtful; see the notes after them.", "values": {"host_band_gap_eV": 1.52, "stable_charges": [0, -1], "further_charges_may_be_stable": true, "transition_levels": [{"charges": "0/-1", "above_valence_band_eV": null, "below_conduction_band_eV": null}]}, "structure": {"cell": {"a": 5.906}, "sites": [["Cu", "3c", 0, 0.5, 0.5], ["Nb", "1b", 0.5, 0.5, 0.5], ["Te", "4e", 0.2408, 0.2408, 0.2408]], "relaxed_in": "r²SCAN+rVV10", "starting_structure": "a calculated one from the Materials Project"}, "ground_state": {"method": "r²SCAN+rVV10", "program": "our DFT code", "energy_above_hull_meV_per_atom": 0, "magnetic_order": "none"}, "notes_on_the_results": {"notes": ["VASP then ran HSE06 on three of the defect's structures and on the perfect cell, with the atoms held. Those are the states that were stable in r²SCAN or might become so, and the hybrid hasn't tested any other charge. The valence-band top is the perfect cell's highest level, moved by r²SCAN's step from its k-point to the true top, and the gap of 1.5 eV is HSE06's by our DFT code. These values leave out spin–orbit coupling, which narrows the ground state's gap by 0.08 eV.", "A carrier is widely spread in the hybrid. In so small a cell its exchange with itself and the size correction then make its level too deep, so that isn't settled. In our tests such acceptors came out 0.15 to 0.35 eV deeper than measured.", "A charge of +1 isn't counted, since its last carriers are probably the band's own, which only so small a cell holds near the defect.", "As the Fermi level rises through the gap, the defect's charge seems to go from +1 to 0, then −1. (+1/0) isn't settled, and came out 0.04 eV above the valence-band top and 1.48 eV below the conduction-band bottom. (0/−1) isn't settled, and came out 0.43 eV above the valence-band top and 1.09 eV below the conduction-band bottom.", "Counting from the valence-band top, the study from r²SCAN+rVV10's energies, in the same gap, has (0/−1) at 0.24 eV.", "At a charge of −1, it has 3 Cu at 2.58 Å and 1 Nb at 2.67 Å, where Te had 3 Cu at 2.59 Å and 1 Nb at 2.65 Å. At a charge of 0, with one unpaired electron, it has 3 Cu at 2.56 to 2.62 Å and 1 Nb at 2.69 Å, where Te had 3 Cu at 2.59 Å and 1 Nb at 2.65 Å. At a charge of +1, it has 3 Cu at 2.54 to 2.66 Å and 1 Nb at 2.70 Å, where Te had 3 Cu at 2.59 Å and 1 Nb at 2.65 Å.", "At a charge of +1 and 0 a carrier has a wide orbital, which in so small a cell gains up to 0.11 eV too much by exchange with itself, so it may be bound that much less."]}, "run_times": {"this_property": ["Our DFT code, r²SCAN single point, 2 runs (8 atoms): 13 s (256 k-points) and 15 s (54 k-points) on 4 vCPUs.", "Our DFT code, r²SCAN single point with band energies, 3 runs (8 atoms): from 7 s (54 k-points, bands at 19 k-points) to 11 s (5×5×5 k-mesh, bands at 4 k-points) on 4 vCPUs (Intel Xeon), summing to 26 s.", "Our DFT code, HSE06 single point with band energies (8 atoms, 5×5×5 k-mesh, bands at 5 k-points): 77 s on 16 vCPUs (AMD EPYC).", "Our DFT code, r²SCAN DFPT Γ-point phonons, permittivity and Born charges with their ground state (8 atoms, 5×5×5 k-mesh, further k-points of its own for the field's response): 90 s on 16 vCPUs (AMD EPYC).", "pydefect, finite-size charge corrections, 12 runs: 2 to 3 s each on 4 vCPUs, summing to 31 s.", "Its runs, timed or not, include those on the perfect crystal, and the semilocal search for the defect's structures."]}}